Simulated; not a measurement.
{"formula": "SrRuTeO6", "space_group": "P312", "property": "band gap and magnetic moments under pressure", "method": {"name": "r²SCAN, from cells of slightly less and more volume with the shape and atoms relaxed, at 0 K", "program": "dft", "known_error": "In our tests of r²SCAN on nine mostly stiff crystals without moments, the gap's dE/d ln V was on average 1.0 eV from the measured one and its dE/dP 7 meV per GPa, though a soft crystal's error per GPa can be many times that, and those tests say nothing of a magnet's slopes."}, "notes": ["The slopes leave out spin–orbit coupling, which can change them.", "The remaining notes are on the crystal's structure and ground state.", "The magnetic orders were compared without spin–orbit coupling, which is strong on Ru, and can change which is lowest.", "r²SCAN can choose the wrong magnetic order, or give one to a crystal that really has none."], "caution": "Some of these results are doubtful; see the notes after them.", "values": {"gap_slope_with_pressure_meV_per_GPa": -5.0, "gap_slope_with_log_volume_eV": 0.46, "least_direct_gap_slope_with_log_volume_eV": 0.46, "log_moment_slope_with_log_volume": 0.06, "hydrostatic_bulk_modulus_GPa": 91.7}, "structure": {"cell": {"a": 5.241, "c": 5.361}, "sites": [["Sr", "1a", 0, 0, 0], ["Ru", "1d", "1/3", "2/3", 0.5], ["Te", "1f", "2/3", "1/3", 0.5], ["O", "6l", 0.3829, 0.0069, 0.7036]], "relaxed_in": "r²SCAN", "starting_structure": "a calculated one from the Alexandria database"}, "ground_state": {"method": "r²SCAN", "program": "dft", "energy_above_hull_meV_per_atom": 0, "band_gap_eV": 0.51, "band_gap_with_spin_orbit_eV": 0.45, "magnetic_order": "antiferromagnetic", "kind_of_order_is_decided_in_this_method": false}, "notes_on_the_results": {"notes": ["With 2% less and more volume (steps of 0.02 in ln V), and the shape and atoms relaxed, in the same magnetic order, the pressure changes by +1.92 and −1.75 GPa, which is a bulk modulus of 91.7 GPa. Each 1% of volume changes a by 0.15% and c by 0.69%.", "The r²SCAN gap changes by −9 meV when squeezed and by +9 meV when stretched, so dE/d ln V is 0.46 eV and dE/dP is −5.0 meV per GPa.", "The gap stays direct, so the least direct gap has nearly the same slope.", "The integral of the spin density's size, which is 0.23 μB per atom, changes by −0.12% when squeezed and by +0.12% when stretched, so d ln m/d ln V is 0.06.", "A slope of under 1 eV in the volume is within the method's error, so even its sign is unsure.", "The remaining notes are on the crystal's structure and ground state.", "The magnetic order is undecided, since the lowest states are too close to rank with confidence.", "The gap depends on the order: in r²SCAN and on the same k-points, another state, with a net moment of 2.0 μB per formula unit, has a gap that is 0.10 eV narrower.", "Without a U, the gap in r²SCAN of a compound with moments on an open d shell can be several times too narrow."]}, "run_times": {"this_property": ["r²SCAN relaxation in a fixed cell, 5 runs (18 atoms, 196 k-points, spin-polarised): from 21 s (1 step) to 31 s (3 steps) on 16 vCPUs (AMD EPYC), summing to 2.2 min.", "r²SCAN single point with band energies, 3 runs (18 atoms, 196 k-points, bands at 35 k-points, spin-polarised): 20 to 24 s each on 16 vCPUs (AMD EPYC), summing to 65 s.", "Together these used 53 vCPU-minutes."]}}